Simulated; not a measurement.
{"formula": "Ti3Te", "space_group": "P2_1/m", "property": "a calculation that gave no result", "of": {"calculation": "magnetocrystalline anisotropy", "settings": {"functional": "r2SCAN", "self-consistent": false}}, "method": {"name": "magnetocrystalline anisotropy, for the crystal as relaxed in r²SCAN", "program": "dft"}, "caution": "The crystal's structure or ground state is in some doubt; see the notes after the results.", "structure": {"cell": {"a": 6.202, "b": 3.605, "c": 7.113, "beta": 109.85}, "sites": [["Ti", "2e", 0.0632, 0.25, 0.3805], ["Ti", "2e", 0.2975, 0.25, 0.8815], ["Ti", "2e", 0.6024, 0.25, 0.3852], ["Te", "2e", 0.7411, 0.25, 0.825]], "relaxed_in": "r²SCAN", "starting_structure": "a calculated one from the Alexandria database"}, "ground_state": {"method": "r²SCAN", "program": "dft", "energy_above_hull_meV_per_atom": 67, "magnetic_order": "antiferromagnetic"}, "notes_on_the_results": {"notes": ["The anisotropy is not settled, since the spins' response to spin–orbit coupling could not be solved.", "The remaining notes are on the crystal's structure and ground state.", "Another structure of this formula, one built by analogy with a form of Zr₃Te, in space group I-4, lies 43 meV per atom below the crystal.", "Only some starts reach its moments, and DFT often gives such a metal moments that the real one lacks, so this one's may not be real."]}, "run_times": {"this_calculation": ["r²SCAN single point with force-theorem magnetic anisotropy, stopped by an error (8 atoms, 270 k-points, spin-polarised): 90 s on 16 vCPUs (AMD EPYC)."]}}